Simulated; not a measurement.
{"formula": "YbMg2Bi2", "space_group": "P-3m1", "property": "band gap", "method": {"name": "HSE06, without phonons or spin–orbit coupling, but for the values that name the coupling", "program": "dft", "known_error": "In our tests on two compounds of divalent ytterbium, HSE06's gap without spin–orbit coupling was 0.3 and 0.85 eV narrower than the measured one."}, "notes": ["The change that spin–orbit coupling makes to the gap is from HSE06 made self-consistent with it.", "HSE06 puts ytterbium's filled 4f levels too high, so a gap that starts from them is too narrow, and far too narrow with the coupling.", "The remaining notes are on the crystal's structure and ground state.", "r²SCAN binds trivalent Yb too weakly, by about 0.6 eV for each Yb atom beyond its usual error, and divalent YbCl₂ by 0.4, in our tests against measurement."], "caution": "Some of these results are doubtful; see the notes after them.", "values": {"band_gap_eV": 0.81, "gap_type": "indirect, but nearly direct", "valence_top_at": "Γ", "conduction_bottom_at": "M", "least_direct_gap_eV": 0.83, "least_direct_gap_at": "Γ", "band_gap_with_spin_orbit_eV": 0.23, "gap_type_with_spin_orbit": "indirect", "least_direct_gap_with_spin_orbit_eV": 0.28}, "measured": ["Measured: band gap 0.2 eV (powder, thermal gap from Arrhenius fit of intrinsic resistivity).", "Measured: band gap 0.3 eV (powder, thermal gap from Arrhenius fit of intrinsic resistivity)."], "structure": {"cell": {"a": 4.721, "c": 7.566}, "sites": [["Yb", "1a", 0, 0, 0], ["Mg", "2d", "1/3", "2/3", 0.3694], ["Bi", "2d", "1/3", "2/3", 0.7623]], "relaxed_in": "r²SCAN+rVV10", "starting_structure": "a measured one from the Crystallography Open Database"}, "ground_state": {"method": "r²SCAN+rVV10", "program": "dft", "energy_above_hull_meV_per_atom": 0, "band_gap_eV": 0.0, "band_gap_with_spin_orbit_eV": 0.0, "magnetic_order": "none"}, "notes_on_the_results": {"notes": ["The structure was relaxed as a metal's, since r²SCAN+rVV10 leaves it no gap.", "In so narrow a gap the coupling may have inverted the bands, which this calculation doesn't check.", "The remaining notes are on the crystal's structure and ground state.", "r²SCAN puts ytterbium's filled 4f states too high, which often closes a gap. In that functional the crystal's electrons nearly fill whole bands, so the real one may well be a semiconductor.", "Spin–orbit coupling takes the ground state's density of states at the Fermi level from 0.09 to 2.25 per eV per atom. So large a change may come from a sharp peak, and is then unreliable."]}, "run_times": {"this_property": ["HSE06 single point with band energies, 2 runs (5 atoms, 144 k-points): 27 s (bands at 1 k-point) and 48 s (bands at 4 k-points) on 16 vCPUs (AMD EPYC).", "HSE06+SOC single point (5 atoms, 144 k-points): 2.6 min on 16 vCPUs (AMD EPYC).", "HSE06+SOC single point with band energies, 3 runs (5 atoms, 144 k-points, bands at 4 k-points): 4.5 to 4.7 min each on 16 vCPUs (AMD EPYC), summing to 14 min.", "Together these used 4.7 vCPU-hours."]}}